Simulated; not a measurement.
{"material": "amorphous In₀.₆Y₀.₄O₀.₉₁N₀.₃₉ on GaAs", "family": "amorphous insulators on silicon, germanium and other cubic channels", "design": {"channel": "GaAs", "host": "In", "guest": "Y", "share": 0.4, "nitrogen": 0.3}, "what": "one periodic stack of amorphous In₀.₆Y₀.₄O₀.₉₁N₀.₃₉ and GaAs(001), with two interfaces", "formula": "Ga48In37Y25As40N28O63", "method": "A stack is periodic, with two abrupt interfaces on GaAs(001), and has no native oxide, interlayer, hydrogen or fixed charge. Both of the channel's faces end in Ga. The insulator has just enough extra anions to take the electrons of the faces' cut bonds. The insulator was melted and quenched between the faces by the learned potential PET-MAD, with every mass set to 25 u, under restraints that keep the channel whole, its back bonds free of anions, the anions apart and the film unpolarised. Then r²SCAN relaxed it for up to about eight steps at one k-point, with the channel's inner planes held, and lined up the two sides by the potentials at their atoms. The insulator's edges are medians over 6 cells of the glass alone, which PET-MAD quenched and r²SCAN relaxed. They are from PBE0 with 1/ε∞ of exact exchange, in one snapshot of PET-MAD's zero-point and 300 K vibrations. The channel's edges are HSE06's at r²SCAN's lattice, with the valence edge raised as spin–orbit coupling raises r²SCAN's. The code is our DFT code, but for the channel's lattice and spin–orbit shift and the glass's ε∞, which are VASP's.", "check_against_measurements": {"summary": "This method failed its check, against internal photoemission from one group on 12 channels and photoemission from seven groups on silicon. Between channels, a change in the insulator's conduction edge over the channel's valence edge was 0.68 eV off (root mean square), where 0.5 was allowed and predicting no change gives 0.70. A change of insulator was 0.69 eV off for electrons, against 0.64, and 0.87 for holes, against 0.92. Without silica, both were about twice as far off as predicting no change. Against internal photoemission, the conduction edges of insulators other than silica lay 0.5 eV too low on silicon, on average, and 0.5 eV too high on germanium. Barriers for holes were 0.7 eV too high on average, and Al₂O₃'s and HfO₂'s on silicon 0.9 to 2.3 eV too high. Nine of the alloy channels weren't compared, SiGe among them. The channel's gap, which the barrier for electrons subtracts, is unchecked, as are the density, the permittivity and the bonds.", "properties": {}}, "caveats": ["The potential feels no long-range field, and it sets where the ions near the interface end up, and so the interface's dipole. Melting eight pairs again in r²SCAN moved their mean barriers by up to 0.7 eV, and the standard errors leave that out.", "A stack has a gap if r²SCAN gives it over 0.3 eV at its one k-point. The others are averaged in, and the mean is unsound if they are the majority.", "By our own rule, a cell is partly crystallised if its cations' strongest Bragg peak is over half a perfect crystal's. Glassy ones have 0.15 to 0.4 of it, and some lie between.", "The hybrid's gaps of these glasses can miss those of real films by about 2 eV either way. Silica's is 9.9 eV against a measured 8.9 (Afanas'ev and Stesmans, 2000)."], "this_stack": {"electron_barrier_ev": -0.496, "hole_barrier_ev": 1.5, "r2scan_gap_at_one_k_point_ev": 0.894}, "mean_of_all_stacks": {"electron_barrier_ev": -0.629, "hole_barrier_ev": 1.632, "percent_with_a_gap": 80.0}, "partly_crystallised": false, "strongest_bragg_peak_of_the_cations": 0.204, "mean_atom_of_the_channel_faces": {"bonds_to_insulator_anions": 1.938, "bonds_to_insulator_cations": 0.0, "bonds_along_the_face": 0.0, "share_with_under_four_bonds": 0.125}, "largest_force_left_ev_angstrom": 0.097, "quench_ps": 14.1, "structure_from_learned_potential": {"lattice_angstrom": [[11.336, 0.0, 0.0], [0.0, 11.336, 0.0], [0.0, 0.0, 34.641]], "sites_fractional": [["Ga", 0.9879, 0.9821, 0.4058], ["Ga", 0.2771, 0.2993, 0.4111], ["Ga", 0.9784, 0.4937, 0.4067], ["Ga", 0.2027, 0.6775, 0.3992], ["Ga", 0.5545, 0.0566, 0.4134], ["Ga", 0.7605, 0.2703, 0.4041], ["Ga", 0.5382, 0.4416, 0.4323], ["Ga", 0.7639, 0.784, 0.415], ["As", 0.126, 0.3829, 0.3663], ["As", 0.3766, 0.1318, 0.3755], ["As", 0.13, 0.8666, 0.3688], ["As", 0.3883, 0.6071, 0.375], ["As", 0.6193, 0.3836, 0.3682], ["As", 0.875, 0.1231, 0.3666], ["As", 0.6296, 0.8921, 0.3721], ["As", 0.8592, 0.6338, 0.37], ["Ga", 0.0048, 0.2499, 0.3272], ["Ga", 0.2537, 0.0021, 0.3294], ["Ga", 0.9955, 0.7484, 0.328], ["Ga", 0.2562, 0.5042, 0.3273], ["Ga", 0.4959, 0.25, 0.3289], ["Ga", 0.7504, 0.0002, 0.3262], ["Ga", 0.4948, 0.7499, 0.3314], ["Ga", 0.7469, 0.5056, 0.3276], ["As", 0.125, 0.125, 0.2864], ["As", 0.375, 0.375, 0.2864], ["As", 0.125, 0.625, 0.2864], ["As", 0.375, 0.875, 0.2864], ["As", 0.625, 0.125, 0.2864], ["As", 0.875, 0.375, 0.2864], ["As", 0.625, 0.625, 0.2864], ["As", 0.875, 0.875, 0.2864], ["Ga", 0.0, 0.0, 0.2454], ["Ga", 0.25, 0.25, 0.2454], ["Ga", 0.0, 0.5, 0.2454], ["Ga", 0.25, 0.75, 0.2454], ["Ga", 0.5, 0.0, 0.2454], ["Ga", 0.75, 0.25, 0.2454], ["Ga", 0.5, 0.5, 0.2454], ["Ga", 0.75, 0.75, 0.2454], ["As", 0.125, 0.375, 0.2045], ["As", 0.375, 0.125, 0.2045], ["As", 0.125, 0.875, 0.2045], ["As", 0.375, 0.625, 0.2045], ["As", 0.625, 0.375, 0.2045], ["As", 0.875, 0.125, 0.2045], ["As", 0.625, 0.875, 0.2045], ["As", 0.875, 0.625, 0.2045], ["Ga", 0.0, 0.25, 0.1636], ["Ga", 0.25, 0.0, 0.1636], ["Ga", 0.0, 0.75, 0.1636], ["Ga", 0.25, 0.5, 0.1636], ["Ga", 0.5, 0.25, 0.1636], ["Ga", 0.75, 0.0, 0.1636], ["Ga", 0.5, 0.75, 0.1636], ["Ga", 0.75, 0.5, 0.1636], ["As", 0.125, 0.125, 0.1227], ["As", 0.375, 0.375, 0.1227], ["As", 0.125, 0.625, 0.1227], ["As", 0.375, 0.875, 0.1227], ["As", 0.625, 0.125, 0.1227], ["As", 0.875, 0.375, 0.1227], ["As", 0.625, 0.625, 0.1227], ["As", 0.875, 0.875, 0.1227], ["Ga", 0.9975, 0.0041, 0.0798], ["Ga", 0.247, 0.2485, 0.0812], ["Ga", 0.998, 0.4946, 0.0806], ["Ga", 0.2504, 0.7484, 0.0827], ["Ga", 0.5067, 0.0, 0.0835], ["Ga", 0.7482, 0.2542, 0.0795], ["Ga", 0.5044, 0.4956, 0.0826], ["Ga", 0.7594, 0.7459, 0.0803], ["As", 0.1174, 0.3681, 0.0398], ["As", 0.3859, 0.1263, 0.043], ["As", 0.1257, 0.8662, 0.0379], ["As", 0.3756, 0.6173, 0.045], ["As", 0.6215, 0.3845, 0.0337], ["As", 0.8748, 0.1377, 0.0371], ["As", 0.6397, 0.8843, 0.043], ["As", 0.8792, 0.6153, 0.0356], ["Ga", 0.9965, 0.2562, 0.9895], ["Ga", 0.2951, 0.9634, 0.0081], ["Ga", 0.048, 0.6914, 0.9968], ["Ga", 0.2518, 0.4929, 0.0033], ["Ga", 0.4626, 0.2857, 0.9974], ["Ga", 0.7553, 0.0093, 0.9964], ["Ga", 0.5066, 0.7495, 0.0125], ["Ga", 0.7183, 0.5375, 0.9905], ["N", 0.8859, 0.2127, 0.5042], ["In", 0.7415, 0.6114, 0.4975], ["Y", 0.4821, 0.1663, 0.6693], ["N", 0.9313, 0.776, 0.6953], ["In", 0.4989, 0.3809, 0.8025], ["O", 0.5945, 0.1082, 0.6157], ["N", 0.8273, 0.1803, 0.7754], ["In", 0.3891, 0.0996, 0.7669], ["N", 0.1141, 0.3669, 0.5541], ["Y", 0.5175, 0.3649, 0.5788], ["O", 0.9703, 0.0321, 0.8929], ["In", 0.7107, 0.1401, 0.8208], ["Y", 0.722, 0.0976, 0.5649], ["In", 0.5431, 0.2449, 0.8929], ["Y", 0.3033, 0.7399, 0.9279], ["In", 0.578, 0.9333, 0.7489], ["In", 0.574, 0.7173, 0.5925], ["O", 0.85, 0.4735, 0.5316], ["N", 0.1052, 0.2296, 0.7796], ["In", 0.7567, 0.3464, 0.4925], ["O", 0.3277, 0.1501, 0.7082], ["O", 0.6821, 0.7323, 0.5416], ["Y", 0.0708, 0.0468, 0.5981], ["O", 0.2886, 0.0307, 0.9598], ["O", 0.9486, 0.3021, 0.8522], ["Y", 0.1501, 0.2435, 0.7131], ["In", 0.0365, 0.7507, 0.462], ["N", 0.43, 0.3523, 0.8583], ["Y", 0.2602, 0.9604, 0.6926], ["In", 0.4759, 0.7407, 0.6879], ["O", 0.5396, 0.0398, 0.5381], ["Y", 0.2233, 0.2813, 0.8317], ["O", 0.8797, 0.376, 0.6097], ["O", 0.4826, 0.832, 0.9084], ["O", 0.6537, 0.0465, 0.9566], ["O", 0.3611, 0.2686, 0.7861], ["In", 0.9346, 0.4831, 0.6972], ["In", 0.9971, 0.2499, 0.4529], ["N", 0.6099, 0.7584, 0.7315], ["O", 0.9784, 0.529, 0.7548], ["Y", 0.3332, 0.7885, 0.7896], ["O", 0.3279, 0.3655, 0.9799], ["In", 0.6122, 0.4694, 0.7099], ["O", 0.7336, 0.5202, 0.9368], ["N", 0.4147, 0.7688, 0.5673], ["Y", 0.0339, 0.5655, 0.5481], ["In", 0.9174, 0.0267, 0.4942], ["O", 0.4379, 0.5912, 0.9256], ["Y", 0.2709, 0.2094, 0.9354], ["Y", 0.9541, 0.3501, 0.792], ["In", 0.037, 0.723, 0.6395], ["In", 0.7641, 0.1982, 0.7174], ["Y", 0.8533, 0.819, 0.5576], ["O", 0.6192, 0.6722, 0.9825], ["O", 0.0045, 0.9458, 0.5431], ["O", 0.6135, 0.2897, 0.6955], ["O", 0.0011, 0.7849, 0.8628], ["N", 0.6107, 0.4811, 0.7714], ["N", 0.0883, 0.6052, 0.4293], ["In", 0.7501, 0.7248, 0.6907], ["O", 0.6869, 0.7533, 0.4607], ["O", 0.9809, 0.7775, 0.9579], ["O", 0.9077, 0.6665, 0.5959], ["In", 0.2142, 0.3193, 0.6042], ["O", 0.6023, 0.5314, 0.593], ["N", 0.1928, 0.8442, 0.4793], ["O", 0.24, 0.9778, 0.5745], ["O", 0.9974, 0.922, 0.8], ["Y", 0.5006, 0.1871, 0.4935], ["In", 0.0784, 0.4784, 0.9309], ["N", 0.1258, 0.1994, 0.6413], ["Y", 0.782, 0.5302, 0.6133], ["Y", 0.4109, 0.0688, 0.5838], ["O", 0.2211, 0.4284, 0.7158], ["O", 0.6151, 0.0461, 0.7006], ["In", 0.3092, 0.6127, 0.5645], ["O", 0.753, 0.7646, 0.8907], ["In", 0.168, 0.5245, 0.7623], ["O", 0.4012, 0.356, 0.444], ["O", 0.9055, 0.1492, 0.5897], ["O", 0.6451, 0.1864, 0.4359], ["N", 0.7247, 0.2316, 0.8816], ["O", 0.7623, 0.9596, 0.5166], ["O", 0.1839, 0.143, 0.8767], ["In", 0.6808, 0.9704, 0.6477], ["N", 0.1578, 0.6904, 0.7887], ["Y", 0.5899, 0.8817, 0.5022], ["O", 0.5093, 0.003, 0.461], ["N", 0.6308, 0.4736, 0.4755], ["O", 0.0973, 0.1559, 0.9617], ["O", 0.7233, 0.9824, 0.856], ["O", 0.8346, 0.0806, 0.6707], ["In", 0.2173, 0.0243, 0.4708], ["N", 0.9357, 0.2967, 0.7048], ["N", 0.8758, 0.3719, 0.4312], ["N", 0.6199, 0.788, 0.6472], ["O", 0.2414, 0.6319, 0.8786], ["In", 0.9946, 0.0836, 0.7742], ["N", 0.9633, 0.5397, 0.8865], ["O", 0.4671, 0.0771, 0.8872], ["O", 0.3089, 0.9179, 0.8323], ["O", 0.0868, 0.0371, 0.7196], ["Y", 0.2511, 0.3719, 0.504], ["N", 0.7636, 0.5408, 0.6791], ["Y", 0.5037, 0.9281, 0.8497], ["O", 0.4133, 0.3342, 0.5313], ["O", 0.3195, 0.4799, 0.6082], ["N", 0.1523, 0.7162, 0.5849], ["In", 0.3488, 0.4868, 0.8886], ["O", 0.1783, 0.8736, 0.9115], ["O", 0.3799, 0.9938, 0.6423], ["In", 0.9109, 0.7006, 0.9101], ["In", 0.8314, 0.3957, 0.898], ["In", 0.9372, 0.2398, 0.646], ["In", 0.6417, 0.662, 0.7854], ["Y", 0.9748, 0.7426, 0.7629], ["In", 0.3015, 0.8287, 0.6148], ["In", 0.0208, 0.2099, 0.8983], ["O", 0.171, 0.3006, 0.4524], ["Y", 0.2769, 0.5479, 0.6679], ["Y", 0.4762, 0.9957, 0.9437], ["N", 0.0427, 0.0673, 0.4499], ["N", 0.9534, 0.3337, 0.9426], ["In", 0.8343, 0.8409, 0.8384], ["Y", 0.1285, 0.944, 0.8567], ["O", 0.1347, 0.4471, 0.8166], ["N", 0.2936, 0.7548, 0.6713], ["O", 0.3957, 0.2437, 0.6124], ["N", 0.5549, 0.0561, 0.7956], ["O", 0.2056, 0.371, 0.9021], ["O", 0.5076, 0.7553, 0.8161], ["In", 0.1686, 0.8419, 0.5383], ["O", 0.7834, 0.936, 0.5991], ["N", 0.1659, 0.5978, 0.9703], ["O", 0.0743, 0.558, 0.6631], ["O", 0.0857, 0.9132, 0.6429], ["Y", 0.6058, 0.6766, 0.9198], ["O", 0.4621, 0.5507, 0.6872], ["O", 0.397, 0.8437, 0.9851], ["O", 0.6441, 0.2651, 0.5399], ["O", 0.3122, 0.146, 0.4995], ["Y", 0.0586, 0.9618, 0.9506], ["In", 0.958, 0.9552, 0.6862], ["In", 0.7829, 0.0574, 0.9096], ["N", 0.3785, 0.9221, 0.7436], ["In", 0.9416, 0.3024, 0.5558], ["O", 0.4696, 0.2144, 0.9491], ["O", 0.9308, 0.6942, 0.5089], ["N", 0.8113, 0.7237, 0.794], ["In", 0.0893, 0.6172, 0.8446], ["O", 0.9, 0.8671, 0.4352], ["O", 0.2108, 0.5595, 0.5177], ["O", 0.8705, 0.9915, 0.9601]]}, "structure_after_r2scan": {"lattice_angstrom": [[11.336, 0.0, 0.0], [0.0, 11.336, 0.0], [0.0, 0.0, 34.641]], "sites_fractional": [["Ga", 0.9921, 0.9775, 0.4059], ["Ga", 0.2811, 0.2895, 0.411], ["Ga", 0.9835, 0.4897, 0.4064], ["Ga", 0.2068, 0.6768, 0.4002], ["Ga", 0.556, 0.0569, 0.4123], ["Ga", 0.7659, 0.2666, 0.4038], ["Ga", 0.5423, 0.429, 0.4318], ["Ga", 0.7665, 0.7801, 0.413], ["As", 0.1319, 0.3795, 0.3667], ["As", 0.38, 0.1288, 0.374], ["As", 0.1333, 0.8642, 0.3686], ["As", 0.3897, 0.6053, 0.3748], ["As", 0.6246, 0.38, 0.3676], ["As", 0.8794, 0.1196, 0.3668], ["As", 0.6306, 0.8912, 0.3717], ["As", 0.8627, 0.6303, 0.3696], ["Ga", 0.0062, 0.2505, 0.3274], ["Ga", 0.2541, 0.0012, 0.329], ["Ga", 0.9965, 0.7478, 0.3278], ["Ga", 0.2573, 0.5054, 0.3272], ["Ga", 0.4977, 0.2504, 0.3284], ["Ga", 0.751, 0.0002, 0.3261], ["Ga", 0.4948, 0.7492, 0.3315], ["Ga", 0.7483, 0.5055, 0.3271], ["As", 0.125, 0.125, 0.2864], ["As", 0.375, 0.375, 0.2864], ["As", 0.125, 0.625, 0.2864], ["As", 0.375, 0.875, 0.2864], ["As", 0.625, 0.125, 0.2864], ["As", 0.875, 0.375, 0.2864], ["As", 0.625, 0.625, 0.2864], ["As", 0.875, 0.875, 0.2864], ["Ga", 0.0, 0.0, 0.2454], ["Ga", 0.25, 0.25, 0.2454], ["Ga", 0.0, 0.5, 0.2454], ["Ga", 0.25, 0.75, 0.2454], ["Ga", 0.5, 0.0, 0.2454], ["Ga", 0.75, 0.25, 0.2454], ["Ga", 0.5, 0.5, 0.2454], ["Ga", 0.75, 0.75, 0.2454], ["As", 0.125, 0.375, 0.2045], ["As", 0.375, 0.125, 0.2045], ["As", 0.125, 0.875, 0.2045], ["As", 0.375, 0.625, 0.2045], ["As", 0.625, 0.375, 0.2045], ["As", 0.875, 0.125, 0.2045], ["As", 0.625, 0.875, 0.2045], ["As", 0.875, 0.625, 0.2045], ["Ga", 0.0, 0.25, 0.1636], ["Ga", 0.25, 0.0, 0.1636], ["Ga", 0.0, 0.75, 0.1636], ["Ga", 0.25, 0.5, 0.1636], ["Ga", 0.5, 0.25, 0.1636], ["Ga", 0.75, 0.0, 0.1636], ["Ga", 0.5, 0.75, 0.1636], ["Ga", 0.75, 0.5, 0.1636], ["As", 0.125, 0.125, 0.1227], ["As", 0.375, 0.375, 0.1227], ["As", 0.125, 0.625, 0.1227], ["As", 0.375, 0.875, 0.1227], ["As", 0.625, 0.125, 0.1227], ["As", 0.875, 0.375, 0.1227], ["As", 0.625, 0.625, 0.1227], ["As", 0.875, 0.875, 0.1227], ["Ga", 0.9974, 0.0025, 0.0795], ["Ga", 0.2462, 0.248, 0.0811], ["Ga", 0.9968, 0.4948, 0.0804], ["Ga", 0.2508, 0.7473, 0.0828], ["Ga", 0.5063, 0.0002, 0.083], ["Ga", 0.7471, 0.2544, 0.0796], ["Ga", 0.5042, 0.4948, 0.0822], ["Ga", 0.7589, 0.7451, 0.0802], ["As", 0.1135, 0.3648, 0.0397], ["As", 0.3813, 0.1229, 0.0422], ["As", 0.1232, 0.8613, 0.038], ["As", 0.3721, 0.6141, 0.0447], ["As", 0.6183, 0.3801, 0.0334], ["As", 0.8713, 0.1342, 0.0376], ["As", 0.6372, 0.8814, 0.0426], ["As", 0.875, 0.6131, 0.0353], ["Ga", 0.9906, 0.2493, 0.9898], ["Ga", 0.2909, 0.958, 0.0073], ["Ga", 0.0445, 0.6895, 0.9967], ["Ga", 0.2481, 0.49, 0.0031], ["Ga", 0.4577, 0.2808, 0.9973], ["Ga", 0.7513, 0.0063, 0.996], ["Ga", 0.5036, 0.7456, 0.0123], ["Ga", 0.7126, 0.5326, 0.9901], ["N", 0.8885, 0.2059, 0.5035], ["In", 0.7409, 0.6037, 0.4957], ["Y", 0.4747, 0.1508, 0.6674], ["N", 0.9228, 0.7612, 0.6951], ["In", 0.4895, 0.3716, 0.8024], ["O", 0.5871, 0.0935, 0.6144], ["N", 0.8204, 0.1676, 0.775], ["In", 0.3793, 0.0891, 0.7668], ["N", 0.1113, 0.3557, 0.5548], ["Y", 0.514, 0.3524, 0.5781], ["O", 0.9642, 0.0261, 0.8918], ["In", 0.7015, 0.129, 0.8201], ["Y", 0.7161, 0.0841, 0.5645], ["In", 0.536, 0.2376, 0.893], ["Y", 0.2963, 0.7331, 0.9274], ["In", 0.5659, 0.9203, 0.748], ["In", 0.5692, 0.7039, 0.5901], ["O", 0.8467, 0.4626, 0.5324], ["N", 0.1016, 0.2134, 0.7797], ["In", 0.7568, 0.3359, 0.4925], ["O", 0.321, 0.1383, 0.707], ["O", 0.6746, 0.7248, 0.5391], ["Y", 0.0654, 0.0311, 0.5979], ["O", 0.2814, 0.0215, 0.9584], ["O", 0.9423, 0.2962, 0.8521], ["Y", 0.1439, 0.2299, 0.7128], ["In", 0.0327, 0.7458, 0.4614], ["N", 0.4216, 0.3446, 0.8582], ["Y", 0.2537, 0.9478, 0.6925], ["In", 0.4701, 0.7247, 0.6861], ["O", 0.5391, 0.0247, 0.5371], ["Y", 0.2171, 0.2712, 0.8318], ["O", 0.8726, 0.3609, 0.6101], ["O", 0.4761, 0.8241, 0.9074], ["O", 0.6486, 0.0389, 0.9557], ["O", 0.3541, 0.2585, 0.7855], ["In", 0.9271, 0.4684, 0.6969], ["In", 0.9999, 0.2433, 0.4523], ["N", 0.601, 0.7459, 0.7302], ["O", 0.9694, 0.5156, 0.7545], ["Y", 0.3225, 0.7781, 0.7898], ["O", 0.3246, 0.3623, 0.9795], ["In", 0.6053, 0.4535, 0.7092], ["O", 0.7243, 0.5101, 0.9364], ["N", 0.4048, 0.7518, 0.5686], ["Y", 0.0268, 0.5544, 0.5478], ["In", 0.9192, 0.0196, 0.4947], ["O", 0.4299, 0.5839, 0.9259], ["Y", 0.2646, 0.2045, 0.9367], ["Y", 0.9497, 0.3369, 0.7919], ["In", 0.0282, 0.7095, 0.6391], ["In", 0.7571, 0.1839, 0.717], ["Y", 0.8474, 0.8075, 0.5563], ["O", 0.6152, 0.6672, 0.982], ["O", 0.0014, 0.9316, 0.5431], ["O", 0.6077, 0.2745, 0.694], ["O", 0.9926, 0.7756, 0.8618], ["N", 0.6027, 0.4688, 0.7709], ["N", 0.0908, 0.6025, 0.429], ["In", 0.7417, 0.7105, 0.6899], ["O", 0.689, 0.7459, 0.4584], ["O", 0.9731, 0.7753, 0.9584], ["O", 0.8997, 0.655, 0.5953], ["In", 0.2094, 0.3044, 0.6045], ["O", 0.5978, 0.5184, 0.5917], ["N", 0.1891, 0.838, 0.4796], ["O", 0.2336, 0.9615, 0.5746], ["O", 0.9864, 0.9096, 0.7993], ["Y", 0.4975, 0.1828, 0.493], ["In", 0.0703, 0.4708, 0.9323], ["N", 0.1196, 0.1844, 0.641], ["Y", 0.7764, 0.5164, 0.6128], ["Y", 0.4049, 0.0526, 0.581], ["O", 0.2109, 0.4156, 0.7163], ["O", 0.605, 0.0302, 0.6991], ["In", 0.3008, 0.596, 0.5659], ["O", 0.7468, 0.7557, 0.8909], ["In", 0.1592, 0.5153, 0.7621], ["O", 0.4081, 0.3399, 0.4435], ["O", 0.9006, 0.1347, 0.589], ["O", 0.6483, 0.1845, 0.4353], ["N", 0.7169, 0.2248, 0.8801], ["O", 0.7626, 0.9514, 0.5155], ["O", 0.1783, 0.1348, 0.8771], ["In", 0.6723, 0.9547, 0.6467], ["N", 0.1469, 0.6802, 0.7885], ["Y", 0.593, 0.8759, 0.4983], ["O", 0.5075, 0.0037, 0.4597], ["N", 0.6339, 0.4637, 0.4747], ["O", 0.0938, 0.1505, 0.9633], ["O", 0.7165, 0.9737, 0.8556], ["O", 0.8278, 0.0654, 0.6706], ["In", 0.2153, 0.0206, 0.4746], ["N", 0.9286, 0.2822, 0.7047], ["N", 0.8815, 0.3675, 0.4305], ["N", 0.6136, 0.7722, 0.6456], ["O", 0.2368, 0.6252, 0.877], ["In", 0.9874, 0.0707, 0.7736], ["N", 0.9566, 0.5325, 0.8874], ["O", 0.4637, 0.0693, 0.8862], ["O", 0.3003, 0.9104, 0.8314], ["O", 0.0796, 0.0235, 0.7192], ["Y", 0.2464, 0.365, 0.5047], ["N", 0.7562, 0.5261, 0.6787], ["Y", 0.4953, 0.9194, 0.849], ["O", 0.4137, 0.3397, 0.5292], ["O", 0.3133, 0.465, 0.6096], ["N", 0.1447, 0.7015, 0.5856], ["In", 0.3402, 0.4787, 0.8892], ["O", 0.1692, 0.8641, 0.9105], ["O", 0.3738, 0.9801, 0.6414], ["In", 0.9066, 0.6952, 0.9105], ["In", 0.824, 0.3882, 0.898], ["In", 0.9314, 0.2241, 0.6459], ["In", 0.6307, 0.6512, 0.7844], ["Y", 0.9629, 0.7293, 0.7628], ["In", 0.2943, 0.8143, 0.6157], ["In", 0.0158, 0.2039, 0.8981], ["O", 0.1783, 0.2829, 0.4531], ["Y", 0.2681, 0.5344, 0.6686], ["Y", 0.4709, 0.9882, 0.943], ["N", 0.0448, 0.0606, 0.4506], ["N", 0.9463, 0.3251, 0.9424], ["In", 0.8252, 0.8309, 0.8384], ["Y", 0.1188, 0.9352, 0.8561], ["O", 0.127, 0.4359, 0.8159], ["N", 0.2866, 0.7412, 0.6724], ["O", 0.3888, 0.2276, 0.6095], ["N", 0.5472, 0.0454, 0.7943], ["O", 0.1973, 0.3638, 0.9029], ["O", 0.4973, 0.7451, 0.8149], ["In", 0.1657, 0.8236, 0.5384], ["O", 0.7762, 0.9227, 0.5982], ["N", 0.1601, 0.5938, 0.9699], ["O", 0.0662, 0.5452, 0.663], ["O", 0.0772, 0.8989, 0.643], ["Y", 0.599, 0.6682, 0.9195], ["O", 0.4546, 0.5351, 0.6871], ["O", 0.3931, 0.838, 0.9845], ["O", 0.639, 0.252, 0.5389], ["O", 0.3138, 0.1335, 0.5068], ["Y", 0.0542, 0.9575, 0.9499], ["In", 0.9509, 0.9405, 0.6864], ["In", 0.7764, 0.0518, 0.9088], ["N", 0.3681, 0.9124, 0.7438], ["In", 0.9391, 0.2897, 0.5563], ["O", 0.4636, 0.2067, 0.9491], ["O", 0.9258, 0.6832, 0.5077], ["N", 0.7989, 0.7145, 0.7937], ["In", 0.0816, 0.6059, 0.8448], ["O", 0.9008, 0.8625, 0.4337], ["O", 0.2024, 0.5526, 0.5176], ["O", 0.8673, 0.9944, 0.9594]]}, "definitions": "The barrier for holes is the channel's valence edge less the insulator's, and that for electrons is the insulator's conduction edge less the channel's. By our own rule, the glass's valence edge passes over one filled level for every 20 anions, which in oxides usually puts it 0.2 to 0.7 eV under the highest, and with nitrogen can put it further. Its conduction edge passes over up to as many empty levels that are spread over fewer than ten atoms.", "run_times": ["r²SCAN and HSE06 on the channel's crystal in our DFT code (8 atoms): 46 s on 16 vCPUs (Intel Xeon).", "melt, quench and vibrations of the glass with PET-MAD, 6 runs (115 atoms): 1,806 to 2,741 s each on 4 vCPUs (AMD EPYC).", "r²SCAN relaxation of the glass in our DFT code, 6 runs (115 atoms): 207 to 934 s each on 16 vCPUs (AMD EPYC, Intel Xeon).", "levels of the glass in our DFT code, once with HSE06 and twice with dielectric-dependent PBE0, 6 runs (115 atoms): 429 to 728 s each on 16 vCPUs (AMD EPYC, Intel Xeon).", "melt and quench of the insulator on the channel with PET-MAD, 10 runs (241 atoms): 912 to 1,546 s each on 16 vCPUs (AMD EPYC).", "r²SCAN relaxation of the stack in our DFT code, 10 runs (241 atoms): 264 to 825 s each on 16 vCPUs (AMD EPYC, Intel Xeon)."]}